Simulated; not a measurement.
{"step": "Al(N(CH3)2)Cl* → Al(N(CH3)2)* + Cl*", "face": "NiAl(110)", "about": "Part of a network of reactions for the thermal atomic layer deposition of NiAl on itself. The slab was cut from the crystal at rev-vdW-DF2's lattice (a = 2.881 Å), and is 6.2 Å thick, with its lowest 50% of atoms held and Al and Ni outermost. In rev-vdW-DF2 it had the lowest surface energy of 8 endings of 5 low-index faces that aren't polar, each in its smallest cell, at chemical potentials midway between those of the film's equilibria with its two neighbouring solids. In rev-vdW-DF2's tests of this slab with Cl, CO and an adatom, a finer k-mesh than the energies' moved an energy of adsorption by up to 0.02 eV (1.2%), a wider cell (where the site was the same) by 0.01 eV (1.1%), and more held layers by 0.04 eV (2.9%), where the percentages are of those energies' mean size.", "method": "Plane-wave PAW DFT in our DFT code. rev-vdW-DF2 made the structures and vibrations, from starts that learned potentials proposed, and r²SCAN+rVV10, optB88-vdW and RPBE are single points on those structures. optB88-vdW is close kin to rev-vdW-DF2, so their agreement shows little, and RPBE has no dispersion, so it binds large fragments too weakly. A star marks what is adsorbed. Each fragment is alone in its cell on a clean face, where a film that grows is crowded and rough. Energies are electronic, with no zero-point energy unless they say so. The slab is Al32Ni32, with its lowest 32 atoms held, in a cell of 0.94 nm² by 25 Å, with a dipole correction. Its k-mesh is 2×2 shifted for structures and 3×3 for energies, which are extrapolated from a Gaussian smearing of 0.2 eV. Each energy had a search for lower electronic states. rev-vdW-DF2's also tested for a magnet, and the other methods have spin only where it found one. Wavenumbers are with the slab held still, so by the reduced mass the stretch of a bond to one of its atoms is too low, by up to about half where that atom is much the lighter. Reactants and products are each at their lowest found, and apart, from runs that aren't among those timed here. Atoms count as bonded within 1.22 times the sum of their covalent radii plus 0.1 Å, and hollows of different stacking aren't told apart.", "search": "The learned potential PET-MAD began 18 scans and 40 guesses with the bonds half made, and refined the lowest, which it also tried at 24 other places. Another learned potential climbed from 32 copies of the lowest tops. DFT tried 4 of the lowest paths, and a lower one may exist. Moves between sites and conformers are taken to be faster than the step. One calculator jumped between all these structures, which is the likely cause of any warning on its trajectory's energy.", "known_errors": ["Against 15 barriers of small molecules on Ru, Rh, Ir and NiAl, derived from measurements (three are those of functionals that match molecular beams, one of them RPBE), the mean absolute error was 0.41 eV (46% of the mean size) in rev-vdW-DF2, 0.50 (55%) in r²SCAN+rVV10, 0.35 (39%) in optB88-vdW and 0.16 (18%) in RPBE. On average rev-vdW-DF2 put the 7 from the gas 0.56 eV (77%) too low, the 5 splittings on the surface 0.29 eV (31%) too low and the 3 recombinations 0.28 eV (22%) too high. In rev-vdW-DF2, 29 differences between them of over 0.2 eV (0.87 on average) were 58% off, and 86% had the right sign. So rev-vdW-DF2 missed our pass mark (0.2 eV and 25%, with differences under 50% off and 85% right in sign). RPBE met it. Trends between faces are barely tested. No measured case had a halogen, a precursor or a large ligand, or was on Mo or a silicide.", "In all 26 whole reactions that were checked against tabulated enthalpies (of metal halides, carbonyls and RuO₄), all four methods put the way from the gaseous precursor to the film too far uphill, by a mean 1.6 to 1.9 eV a molecule (47% to 57% of the mean size). Their spread doesn't show this error, and how it's shared among the steps is unknown.", "A random 162 steps were searched again on PET-MAD alone, about three times as hard and from another seed. In rev-vdW-DF2 its top was over 0.1 eV lower (about 14% of a typical barrier) in 24, and that much higher in 11. Only 10 of the lower ones were converged saddles that lead to the products, and those were at most 0.5 eV lower.", "As a test of the program alone, VASP made r²SCAN+rVV10 single points on the same structures for 1099 steps of smaller fragments without spin. Its barriers differed from our DFT code's by a mean 0.004 eV (0.6% of their mean size), and by at most 0.03."], "outcome": "The top is a saddle that was converged on DFT's forces, with a negative curvature along its mode. DFT relaxations from its two sides gave the structures before and after it. Those could stop at 0.05 eV/Å, so either may be a shelf and no true minimum.", "top_above_the_reactants_eV": {"rev-vdW-DF2": 1.0, "r²SCAN+rVV10": 1.03, "optB88-vdW": 1.04, "RPBE": 0.82, "range": "0.22 eV, 23% of their mean size (0.04 eV without RPBE)"}, "reaction_energy_eV": {"rev-vdW-DF2": 0.96, "r²SCAN+rVV10": 0.92, "optB88-vdW": 1.04, "RPBE": 0.79, "range": "0.25 eV, 27% of their mean size (0.12 eV without RPBE)", "signs": "agree"}, "rates": {"about": "By transition-state theory, at kT/h over the highest in free energy of the top and the two sides, with no tunnelling, diffusion or count of equivalent paths. Where two fragments meet, a constant is per site, and is to be multiplied by both coverages. The adsorbate's atoms vibrate harmonically on a rigid slab, with imaginary modes and those under 50 cm⁻¹ raised to that, which understates the entropy of what is loosely bound.", "°C": [200, 300, 400], "forward": {"rev-vdW-DF2_zero_point_change_to_the_top_eV": -0.04, "rev-vdW-DF2_prefactor_over_the_top_at_300_°C_per_s": "5.3e+13", "log10_rate_constant_per_s": {"rev-vdW-DF2": [3.4, 5.3, 6.6], "r²SCAN+rVV10": [3.1, 5.0, 6.4], "optB88-vdW": [3.0, 4.9, 6.3], "RPBE": [5.3, 6.8, 7.9], "range": [2.3, 1.9, 1.6], "range_without_RPBE": [0.4, 0.4, 0.3]}}, "backward": {"rev-vdW-DF2_zero_point_change_to_the_top_eV": -0.01, "rev-vdW-DF2_prefactor_over_the_top_at_300_°C_per_s": "3.8e+12", "log10_rate_constant_per_s": {"rev-vdW-DF2": [12.3, 12.3, 12.4], "r²SCAN+rVV10": [11.5, 11.7, 11.8], "optB88-vdW": [12.6, 12.6, 12.6], "RPBE": [12.3, 12.4, 12.4], "range": [1.1, 0.9, 0.8], "range_without_RPBE": [1.1, 0.9, 0.8]}}}, "in_rev-vdW-DF2": {"apart": {"Al(N(CH3)2)Cl*": "Al to 2 Al and 2 Ni; N to 1 Al", "Al(N(CH3)2)*": "Al to 2 Al and 2 Ni", "Cl*": "Cl to 1 Al and 2 Ni"}, "along_the_path": {"before": {"eV_against_the_top_on_the_structures_mesh": -1.01, "parting_Al1–Cl11_Å": 2.14, "bonded": "Al to 2 Al and 2 Ni; N to 1 Al"}, "top": {"eV_against_the_top_on_the_structures_mesh": 0.0, "parting_Al1–Cl11_Å": 3.07, "bonded": "Al to 2 Al and 2 Ni; Cl to 1 Al and 1 Ni"}, "after": {"eV_against_the_top_on_the_structures_mesh": 0.0, "parting_Al1–Cl11_Å": 3.27, "bonded": "Al to 2 Al and 2 Ni; Cl to 1 Al and 1 Ni"}}, "at_the_top": {"bonds_to_the_slab_Å": {"Al1–Ni(s)": [2.37, 2.38], "Al1–Al(s)": [2.79, 2.79], "Cl11–Al(s)": [2.34], "Cl11–Ni(s)": [2.64]}, "own_bonds_Å": {"Al1–N6": 1.78, "C2–N6": 1.45, "N6–C7": 1.45}, "bader_charge_e": 0.18, "bader_charges_e": {"Al1": 1.67, "C2": 0.35, "N6": -1.42, "C7": 0.35, "Cl11": -0.76}, "work_function_eV": {"clean": 4.89, "with_it": 4.45}, "d_band_centre_of_the_bonded_atoms_when_clean_eV": -1.53, "largest_move_of_a_slab_atom_Å": 0.13, "wavenumbers_cm-1": "45i 29 45 50 57 114 134 162 185 218 228 238 281 372 652 974 1053 1071 1117 1156 1260 1397 1417 1421 1426 1446 1467 2871 2876 2905 2914 2982 2988", "structure_Å": "Al1 0.00 0.00 1.77; C2 0.00 -1.43 4.24; H3 0.89 -1.72 4.82; H4 -0.85 -1.35 4.94; H5 -0.23 -2.24 3.53; N6 0.22 -0.18 3.53; C7 0.54 0.93 4.41; H8 1.45 0.72 5.00; H9 -0.29 1.14 5.12; H10 0.72 1.85 3.83; Cl11 -2.17 2.15 2.06; Al(s) -1.79 1.16 -0.02; Al(s) 1.69 -1.26 -0.05; Ni(s) -0.85 -1.17 -0.11; Ni(s) 0.78 1.11 -0.16; Ni(s) -2.52 3.57 -0.13"}}, "run_times": ["a search for a fragment's poses with the learned potential PET-MAD (75 atoms): 423 s on 16 vCPUs (AMD EPYC).", "a search for a step's saddles with the learned potential PET-MAD (75 atoms): 665 s on 16 vCPUs (Intel Xeon).", "rev-vdW-DF2 search for a saddle and its ends in our DFT code, with the learned potential PET-MAD choosing the steps, 2 runs (75 atoms): 294 to 738 s each on 16 vCPUs (AMD EPYC).", "rev-vdW-DF2 relaxation of a slab in our DFT code (64 atoms): 23 s on 16 vCPUs (AMD EPYC).", "rev-vdW-DF2 single point on a slab in our DFT code, with a search for lower electronic states, 3 runs (64 to 75 atoms): 12 to 454 s each on 16 vCPUs (AMD EPYC, Intel Xeon).", "r²SCAN+rVV10 single point on a slab in our DFT code, with a search for lower electronic states, 2 runs (64 to 75 atoms): 68 to 347 s each on 16 vCPUs (AMD EPYC, Intel Xeon).", "optB88-vdW single point on a slab in our DFT code, with a search for lower electronic states, 2 runs (64 to 75 atoms): 25 to 129 s each on 16 vCPUs (AMD EPYC, Intel Xeon).", "RPBE single point on a slab in our DFT code, with a search for lower electronic states, 2 runs (64 to 75 atoms): 17 to 24 s each on 16 vCPUs (AMD EPYC).", "searches for saddles and their ends with a learned potential, and not DFT (75 atoms): 19 s on one shared H100.", "rev-vdW-DF2 force constants of an adsorbate by finite differences in our DFT code, 2 runs (75 atoms): 277 to 342 s each on 16 vCPUs (AMD EPYC)."]}